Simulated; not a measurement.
{"formula": "V6AuGe", "space_group": "Pm-3", "property": "plasma frequency and Fermi velocity", "method": {"name": "r²SCAN", "program": "The DFT code and BoltzTraP2 26.3.1", "known_error": "In our tests on 28 metals, its plasma frequencies missed the measured ones by 13% in the median and were mostly too high, most of all in the magnets Fe and FeSn, at 1.7 and 2.6 times the measured."}, "notes": ["BoltzTraP2 interpolated the bands from 892 irreducible k-points. The sums over the Fermi surface are at 300 K, without spin–orbit coupling, averaged over magnetic domains. The plasma frequency is Drude's, unscreened. All electrons are taken to have one mean free path λ, which isn't calculated. Correlations that make electrons heavier are left out.", "These are the figures of the magnetic order that is given, and can change much with that order.", "The remaining notes are on the crystal's structure and ground state.", "r²SCAN can give a metal moments that are too large, or that the real one lacks, and can choose the wrong order."], "caution": "The crystal's structure or ground state is in some doubt; see the notes after the results.", "values": {"plasma_frequency_eV": 1.85, "rms_fermi_velocity_1e5_m_per_s": 1.25, "resistivity_times_mean_free_path_1e-16_ohm_m2": 19.2}, "structure": {"cell": {"a": 4.839}, "sites": [["V", "6f", 0.2536, 0, 0.5], ["Au", "1a", 0, 0, 0], ["Ge", "1b", 0.5, 0.5, 0.5]], "relaxed_in": "r²SCAN", "starting_structure": "a calculated one, made by putting other elements into a structure from the Materials Project or the Crystallography Open Database and relaxing it with the learned potential PET-OMat"}, "ground_state": {"method": "r²SCAN", "program": "dft", "energy_above_hull_meV_per_atom": 17, "magnetic_order": "antiferromagnetic"}, "notes_on_the_results": {"notes": ["On their own k-mesh, these sums have 1.19 states per eV and atom at the Fermi level.", "The remaining notes are on the crystal's structure and ground state.", "In its magnetic order, a distortion strains the crystal by up to 1.0% and shifts atoms by up to 0.04 Å, which is averaged out in the structure that is given."]}, "run_times": {"this_property": ["r²SCAN single point with band energies, 5 runs (8 atoms, 864 k-points, spin-polarised): from 30 s (bands at 120 k-points) to 45 s (bands at 342 k-points) on 16 vCPUs (AMD EPYC), summing to 3.1 min.", "BoltzTraP2, band interpolation and Boltzmann transport, 3 runs (8 atoms, 10 bands): from 8 s (120 irreducible k-points) to 11 s (892 irreducible k-points) on 4 vCPUs (AMD EPYC), summing to 27 s.", "Together these used 52 vCPU-minutes."]}}